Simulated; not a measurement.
{"formula": "La3Co4Al4", "space_group": "I-43m", "property": "magnetic moments under pressure", "method": {"name": "r²SCAN, from cells of slightly less and more volume with the shape and atoms relaxed, at 0 K", "program": "dft", "known_error": "In our tests of r²SCAN on three strongly magnetic metals, the net moment's fall with pressure was within 12% of the measured one in two of them, but three times too small in YFe₂, and in 29 crystals whose d ln m/d ln V was 1 or more, another meta-GGA found no magnetic order in half, and typically differed by a factor of two in the rest."}, "notes": ["The remaining notes are on the crystal's structure and ground state.", "r²SCAN puts the magnetic metals Cr, Fe and Co too low in energy beside many of their compounds, so one that has been made can seem unstable, most of all where that element is among its competing phases.", "r²SCAN can give a metal moments that are too large, or that the real one lacks, and can choose the wrong order."], "caution": "The crystal's structure or ground state is in some doubt; see the notes after the results.", "values": {"log_moment_slope_with_log_volume": 4.84, "hydrostatic_bulk_modulus_GPa": 65.1}, "structure": {"cell": {"a": 7.52}, "sites": [["La", "6b", 0, 0.5, 0.5], ["Co", "8c", 0.118, 0.118, 0.118], ["Al", "8c", 0.3024, 0.3024, 0.3024]], "relaxed_in": "r²SCAN", "starting_structure": "a calculated one from the Alexandria database"}, "ground_state": {"method": "r²SCAN", "program": "dft", "energy_above_hull_meV_per_atom": 106, "magnetic_order": "antiferromagnetic"}, "notes_on_the_results": {"notes": ["With 2% less and more volume (steps of 0.02 in ln V), and the shape and atoms relaxed, in the same magnetic order, the pressure changes by +1.29 and −1.31 GPa, which is a bulk modulus of 65.1 GPa.", "The integral of the spin density's size, which is 0.51 μB per atom, changes by −11.10% when squeezed and by +8.24% when stretched, so d ln m/d ln V is 4.84.", "The remaining notes are on the crystal's structure and ground state.", "In its magnetic order, a distortion strains the crystal by up to 1.2% and shifts atoms by up to 0.05 Å, which is averaged out in the structure that is given."]}, "run_times": {"this_property": ["r²SCAN relaxation in a fixed cell, 8 runs (22 atoms, 240 k-points, spin-polarised): from 2.8 min to 4.7 min (both of those: 4 steps) on 16 vCPUs (Intel Xeon), summing to 29 min."]}}